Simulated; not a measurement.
{"material": "amorphous Zr₅₀Ti₃₉La₁₁ oxide", "nominal_atomic_percent": {"La": 3.74, "O": 66.04, "Ti": 13.24, "Zr": 16.98}, "how_its_cells_were_made": "The learned potential PET-MAD-S 1.6 cooled 6 melts of about 100 atoms (starting temperature 3400 to 3900 K) at 75 to 250 K/ps, with its pressure corrected to DFT's, to 45% of their starting temperature, and then to 300 K in a few ps. VASP, in r²SCAN+rVV10 without spin, then relaxed each glass's atoms and volume at 0 K. Springs kept the hot anions from pairing. So fast a quench leaves more disorder than a real glass has, and the composition may really crystallise or unmix.", "cell": "Number 6 of 6. One cell's values scatter about the glass's.", "atoms_in_the_cell": {"La": 2, "O": 65, "Ti": 14, "Zr": 17}, "structure": {"method": "A learned potential's quench, last relaxed in r²SCAN+rVV10 by our DFT code.", "cubic_cell_side_angstrom": 10.677, "positions_angstrom": {"La": [[6.72, 9.76, 8.56], [10.63, 5.81, 8.48]], "O": [[2.27, 7.36, 4.84], [8.79, 9.53, 7.45], [9.82, 3.02, 3.99], [4.77, 7.64, 4.93], [1.48, 1.72, 2.95], [8.46, 1.61, 6.52], [7.5, 2.84, 8.68], [2.67, 9.49, 10.1], [5.13, 0.89, 8.43], [2.43, 4.01, 1.73], [6.81, 2.14, 3.28], [0.15, 8.26, 9.16], [6.08, 9.02, 3.15], [9.49, 4.33, 6.64], [10.49, 5.27, 0.29], [1.92, 4.54, 9.17], [10.07, 2.39, 1.27], [7.3, 3.92, 5.12], [10.28, 6.78, 5.92], [9.03, 8.58, 0.52], [5.54, 2.26, 6.28], [4.67, 4.48, 4.84], [5.97, 7.55, 9.35], [6.07, 10.38, 6.42], [8.39, 6.64, 8.24], [3.46, 6.09, 3.0], [4.07, 0.81, 1.47], [7.49, 2.55, 0.91], [4.94, 2.45, 10.3], [8.01, 9.08, 4.8], [0.54, 2.12, 6.59], [4.98, 4.94, 9.29], [10.46, 3.06, 9.3], [8.31, 4.54, 2.64], [10.53, 6.25, 3.39], [3.74, 8.53, 1.7], [1.82, 9.81, 2.92], [6.58, 4.76, 7.39], [5.25, 9.82, 10.41], [1.78, 3.99, 4.5], [4.28, 6.08, 7.03], [8.55, 0.26, 9.86], [4.27, 2.55, 3.35], [5.48, 4.36, 1.8], [0.25, 0.16, 8.49], [1.14, 7.54, 1.22], [10.09, 8.91, 3.03], [0.46, 10.26, 0.68], [3.43, 2.96, 7.72], [2.04, 7.03, 7.7], [2.67, 0.52, 8.09], [2.08, 1.96, 10.3], [4.45, 10.35, 4.64], [7.47, 5.47, 10.64], [5.64, 7.06, 1.24], [6.52, 7.84, 6.61], [3.39, 6.95, 10.0], [3.53, 9.15, 7.03], [7.95, 6.3, 5.15], [6.08, 6.16, 3.49], [0.62, 9.25, 6.27], [8.11, 7.1, 2.27], [8.66, 0.43, 2.43], [10.59, 0.56, 4.64], [2.67, 1.38, 5.23]], "Ti": [[9.96, 9.64, 10.05], [8.53, 2.66, 2.62], [8.01, 3.32, 6.82], [3.29, 7.47, 6.31], [6.06, 9.14, 5.12], [3.19, 4.35, 3.36], [3.37, 5.7, 8.75], [6.79, 5.95, 9.06], [1.04, 2.3, 4.76], [5.72, 2.98, 4.65], [4.67, 8.08, 0.03], [4.73, 7.38, 2.95], [2.0, 9.02, 1.16], [6.84, 5.62, 1.82]], "Zr": [[9.39, 5.04, 4.6], [5.5, 2.44, 1.55], [9.97, 6.79, 1.49], [3.81, 0.66, 10.04], [4.14, 0.59, 6.55], [9.99, 0.33, 6.58], [10.67, 0.33, 2.59], [5.32, 3.1, 8.37], [8.03, 9.12, 2.69], [5.99, 5.9, 5.6], [8.55, 7.77, 6.5], [8.78, 2.2, 10.1], [3.25, 0.61, 3.33], [1.59, 2.33, 8.33], [0.52, 8.02, 4.55], [1.01, 3.55, 0.49], [1.67, 9.28, 8.14]]}}, "density": {"method": "The volume that VASP's r²SCAN+rVV10 gave after the learned potential's quench.", "known_error": "It was 4% from the measured density (root mean square) in 45 oxide glasses and dense films.", "g_per_cm3": 4.83}, "thermal_conductivity": {"method": "Calculated by the harmonic theory of Allen and Feldman, in r²SCAN+rVV10 without spin, by our plane-wave PAW DFT code. That relaxed the cell's atoms again at its volume, to 0.003 eV/Å, and found its force constants by perturbation theory, at 500 eV and Γ. They were interpolated to 4×4×4 wavevectors, with the long-ranged forces of the Born charges. A mode's diffusivity sums its couplings to the others by the heat flux, and we gave that sum's delta function a Gaussian's standard deviation of 1.2 meV, which is four spacings of the lower half of the modes. The modes have Bose–Einstein statistics, and the structure is frozen at every temperature. Anharmonicity, the long free paths of sound waves, any electrons' heat and a film's interfaces are left out.", "known_error": "It usually reads low, and it failed its check on films. For about 55 bulk oxide glasses at room temperature, it gave a median 0.8 of the measured value, and 0.65 to 1.1 for eight in ten. About a quarter of those were measured as diffusivities, which we multiplied by our own heat capacities. For 19 oxide and nitride films the median was 0.8 too, but that range was 0.5 to 1.6, and it predicted the changes between one laboratory's films no better than assuming none. In–Zn and In–Ga–Zn oxides read 0.45 to 0.75, and no oxide of Hf or Zr could be checked. Other temperatures are nearly unchecked, and the cold values can be much lower still, as Si₃N₄'s was at 100 K.", "at_300_k_w_per_m_k": 0.972, "along_x_y_and_z_at_300_k_w_per_m_k": [0.967, 0.934, 1.02], "by_temperature_w_per_m_k": {"100 K": 0.451, "150 K": 0.651, "200 K": 0.796, "250 K": 0.899, "300 K": 0.972, "400 K": 1.06, "500 K": 1.11, "600 K": 1.14}}, "dielectric_response": {"method": "Perturbation theory in r²SCAN+rVV10 by our DFT code, on a shifted 2×2×2 mesh, with the ions' part from the harmonic modes at Γ. One soft mode can dominate that part in a cell.", "known_error": "These weren't themselves checked against measurements. In 356 oxide cells both constants were a median 2% above those of a method in VASP, whose static constant erred by about 25% against measured oxides. That one was 1.6 to 1.8 times too high for five of nine films with much La or Zr, and only 0.4 to 0.6 of the four highest measured constants, those of Nb₂O₅, SrTa₂O₆, LaLuO₃ and a bismuth borate.", "electronic_dielectric_constant": 4.88, "static_dielectric_constant": 24.3, "mean_born_charges_e": {"La": 4.5, "O": -2.6, "Ti": 5.0, "Zr": 5.29}}, "notes_on_the_results": {"remarks": ["1 of the 6 melts showed Bragg peaks at first, and ended amorphous only when cooled again, faster."]}, "run_times": ["r²SCAN+rVV10 relaxation, perturbation theory with a field and Allen–Feldman sums in our DFT code (98 atoms): 620 s on 16 vCPUs (AMD EPYC)."]}